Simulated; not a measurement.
{"formula": "Y3BiO3", "space_group": "C2/m", "property": "electronic permittivity and Born charges", "method": {"name": "HSE06 perturbation theory, with the ions held, on the structure from r²SCAN", "program": "dft", "known_error": "In our tests of HSE06 on 19 crystals without moments, the electronic permittivity was typically 2% from the measured one, and at worst 35% too low."}, "notes": ["Those differ slightly, which adds to the error of any difference between the runs, and can by itself fail a check.", "The structure's stability wasn't tested in HSE06.", "The values leave out spin–orbit coupling."], "caution": "Some of these results are doubtful; see the notes after them.", "structure": {"cell": {"a": 13.114, "b": 3.897, "c": 11.737, "beta": 118.43}, "sites": [["Y", "4i", 0.1221, 0, 0.4403], ["Y", "4i", 0.1291, 0, 0.9038], ["Y", "4i", 0.3459, 0, 0.795], ["Bi", "4i", 0.3815, 0, 0.3197], ["O", "4i", 0.0623, 0, 0.1911], ["O", "4i", 0.3108, 0, 0.5922], ["O", "4i", 0.3374, 0, 0.9857]], "relaxed_in": "r²SCAN", "starting_structure": "a guess, made by putting other elements into another crystal's structure, and relaxing or resizing it with learned potentials"}, "values": {"electronic_permittivity": null, "refractive_index": null, "principal_refractive_indices": null, "birefringence": null, "reflectance_below_the_gap": null, "electronic_polarisability_Å3_per_formula_unit": null, "electronic_permittivity_tensor": null, "born_charges_e": null}, "ground_state": {"method": "r²SCAN", "program": "dft", "energy_above_hull_meV_per_atom": 36, "magnetic_order": "none"}, "notes_on_the_results": {"notes": ["The numbers that follow are only as calculated, and are too unsure to count as results. The response to a field didn't converge with the k-points of our usual mesh, and no finer one was run.", "Electronic permittivity ε∞, with the ions held: 9.83 along b, and from 6.17 to 7.04 in the plane of a and c, with a mean of 7.68. Well below the gap and above the vibrations, the mean gives a refractive index of 2.771, and the birefringence is 0.652.", "Born charges in e, as means over directions, with their range over an element's sites: Y +3.94 to +4.21, Bi −2.72, O −3.44 to −3.07.", "Where the gap without exact exchange is narrow or closed, as it is here, HSE06's electronic permittivity can be far off.", "The remaining notes are on the crystal's structure and ground state.", "In r²SCAN, a gap as narrow as this crystal's is often half the real one, or less."]}, "run_times": {"this_property": ["HSE06 single point (14 atoms, 36 k-points): 18 s on 16 vCPUs (AMD EPYC).", "HSE06 DFPT permittivity and Born charges with their ground state (14 atoms, 36 k-points): 15 min on 32 vCPUs (AMD EPYC).", "r²SCAN DFPT permittivity and Born charges with their ground state (14 atoms, 36 k-points): 3.0 min on 16 vCPUs (Intel Xeon).", "r²SCAN DFPT permittivity and Born charges with their ground state (14 atoms, 108 k-points, 192-point k-mesh for the density and further k-points of its own for the field's response): 2.8 min on 16 vCPUs (AMD EPYC).", "Together these used 9.6 vCPU-hours."]}}